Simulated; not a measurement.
{"formula": "Cu2Sn2Cl7", "space_group": "C2/m", "property": "relaxed structure and formation energy", "method": {"name": "r²SCAN+rVV10", "program": "dft", "known_error": "On compounds with a large volume per atom in our tests, it missed measured formation enthalpies by 0.06 eV per atom and volumes by 1.7% on average. Its competing phases and elements may have used any of our builds. Put on one zero, their energies agreed within 0.13 meV per atom in nine of ten, but about one magnetic run in fifty ended in another state."}, "notes": ["The values with spin–orbit coupling rest on a further run, with no atom moved and the spins started along c. All the others leave it out.", "The hull is built from a list of measured and predicted phases of these elements, in the same method. Most of those were relaxed by a learned potential and then loosely by DFT, which in a few left the potential's cell as it was.", "In our tests the cohesive energies of 22 transition metals missed by 0.4 eV per atom on average, and a compound carries its elements' errors in proportion.", "A label such as Cl1 counts that element's sites, in the structure's order.", "The formation energy is relative to fcc Cu, grey Sn and Cl₂ molecules.", "Our list of phases has no other structure of this formula, so none was compared.", "r²SCAN binds monovalent Cu in halides too weakly against divalent Cu and the metal, by 0.3 to 0.5 eV for each Cu atom in our tests against measurement. So it makes the real CuCl, CuBr and CuI unstable, and halides with less Cu too stable.", "Its gap is called direct or indirect in the zone of the magnetic cell, which is twice as large as the crystal's primitive cell and folds its bands.", "Without a U, the gap in r²SCAN+rVV10 of a compound with moments on an open d shell can be several times too narrow.", "r²SCAN+rVV10 can choose the wrong magnetic order, or give one to a crystal that really has none."], "caution": "Some of these results are doubtful; see the notes after them.", "structure": {"cell": {"a": 8.874, "b": 10.186, "c": 6.405, "beta": 98.68}, "sites": [["Cu", "4i", 0.2433, 0, 0.4462], ["Sn", "4g", 0, 0.2833, 0], ["Cl", "2c", 0, 0, 0.5], ["Cl", "4i", 0.3685, 0, 0.7927], ["Cl", "8j", 0.2124, 0.3154, 0.7302]], "relaxed_in": "r²SCAN+rVV10", "before_relaxation": {"source": "a calculated one from the Alexandria database", "space_group": "C2/m", "cell": {"a": 9.097, "b": 11.12, "c": 6.493, "beta": 98.79}, "sites": [["Cu", "4i", 0.2184, 0, 0.3849], ["Sn", "4g", 0, 0.3122, 0], ["Cl", "2c", 0, 0, 0.5], ["Cl", "4i", 0.3773, 0, 0.7675], ["Cl", "8j", 0.2265, 0.3231, 0.7452]]}}, "values": {"formation_energy_eV_per_atom": -0.932, "energy_above_hull_meV_per_atom": 76, "cohesive_energy_eV_per_atom": 3.15, "band_gap_eV": 0.22, "gap_is_direct": false, "least_direct_gap_eV": 0.24, "density_g_per_cm3": 3.55, "volume_Å3_per_atom": 26.02, "magnetic_order": "antiferromagnetic", "kind_of_order_is_decided_in_this_method": true, "net_moment_μB_per_formula_unit": 0.0, "formation_energy_with_spin_orbit_eV_per_atom": -0.927, "band_gap_with_spin_orbit_eV": 0.22, "dimensions_of_bonding": 3, "is_polar": false, "nearest_neighbours_Å": {"Cu–Cl": 2.24, "Sn–Cl": 2.74}, "neighbours": {"Cu": "4 Cl (1 at 2.24, 2 at 2.26 and 1 at 2.33 Å) [CuCl₄ tetrahedron, angles 101 to 113°]", "Sn": "6 Cl (2 at 2.74, 2 at 2.76 and 2 at 3.03 Å)", "Cl1": "2 Cu at 2.24 Å (180° apart)", "Cl2": "1 Cu at 2.33 Å and 2 Sn at 2.74 Å", "Cl3": "1 Cu at 2.26 Å and 2 Sn at 2.76 and 3.03 Å"}, "lowest_mixture_of_other_formulas": [{"formula": "SnCl2", "space_group": "Pnma", "share_of_atoms": 0.477, "formation_energy_eV_per_atom": -1.218, "structure_is_from": "the Materials Project"}, {"formula": "Cu3Cl4", "space_group": "I-42m", "share_of_atoms": 0.318, "formation_energy_eV_per_atom": -0.725, "structure_is_from": "OQMD"}, {"formula": "Cu2SnCl6", "space_group": "R3", "share_of_atoms": 0.204, "formation_energy_eV_per_atom": -0.957, "structure_is_by_analogy": true}], "energy_above_that_mixture_meV_per_atom": 76}, "notes_on_the_results": {"notes": ["DFT reaches this structure both by itself and after a learned potential has taken the relaxation's first steps. No distortion of lower symmetry was looked for, except any that an order of spins or orbitals brings, so the crystal may be unstable against one.", "The crystal's relaxation moved far from the starting structure.", "Through its 4 Cl, Cu shares corners with 1 Cu (Cu–Cl–Cu 180°) and 6 Sn. Through its 6 Cl, Sn shares edges with 3 Sn, and corners with 6 Cu.", "Spin–orbit coupling changes the gap by at most a third, and on average narrows the direct gaps by under a third of the least one, so the bands are taken not to be inverted by it."]}, "run_times": {"relaxation_and_ground_state": ["The learned potential PET-MAD, first guess at the structure, which DFT may not use (11 atoms): 19 s on 4 vCPUs (AMD EPYC).", "r²SCAN+rVV10 single point, 3 runs (11 atoms): from 11 s (75 k-points, light settings) to 17 s (36 k-points, spin-polarised) on 4 vCPUs (Intel Xeon), summing to 43 s.", "r²SCAN+rVV10 single point, 24 runs (spin-polarised, light settings): from 3 s (11 atoms, 72 k-points) to 48 s (44 atoms, 30 k-points) on 16 vCPUs, summing to 6.0 min.", "r²SCAN+rVV10 relaxation, 6 runs (spin-polarised): from 8 s (11 atoms, 36 k-points, 7 steps) to 90 s (22 atoms, 180 k-points, 4 steps) on 16 vCPUs, summing to 3.0 min.", "r²SCAN+rVV10 single point (11 atoms, 75 k-points, spin-polarised, light settings): 58 s on 16 vCPUs (Intel Xeon).", "r²SCAN+rVV10 single point with band energies, 4 runs (22 atoms, spin-polarised): from 8 s (24 k-points, bands at 13 k-points) to 93 s (180 k-points, bands at 21 k-points) on 16 vCPUs, summing to 3.5 min.", "r²SCAN+rVV10+SOC single point with band energies, 2 runs (22 atoms, 24 k-points): 74 s (bands at 13 k-points) and 94 s (with a search for the band edges over many further k-points) on 16 vCPUs (Intel Xeon).", "Together these used 4.4 vCPU-hours."]}}